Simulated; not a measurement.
{"property": "local vibrational modes of a defect", "host": "bulk 2H-MoS₂", "formula": "MoS2", "defect": "Cl on a site of S paired with an interstitial H", "symbol": "Cl_S–H_i", "charge": "0", "space_group_of_the_host": "P6_3/mmc", "series": ["Local modes of an interstitial H paired with another defect, in bulk 2H-MoS₂", "Local modes of Cl_S–H_i in bulk 2H-MoS₂, by charge", "Local modes of Cl_S–H_i(0) across hosts"], "method": "Every value is calculated by DFT, and not measured, in the plane-wave PAW program VASP 6.6.1, and is in the meta-GGA r²SCAN unless it's under another method's name. The cell has 72 sites, on the measured lattice (Physical Review B 65, 0921051, 2002), with one mean-value k-point, a cutoff of 500 eV and the PAW files Cl_GW, H_GW, Mo_sv_GW and S_GW. Each run began with a rough one in PBEsol. The form and spin that it starts from were the lowest at this charge in HSE06, in a search of many sites, shapes and spins in our DFT code, on an earlier build, in which this charge is stable for some Fermi levels. That leaves out states whose carrier spreads into the host's bands. Such a search misses a lower form in about 4% of cases. r²SCAN relaxed that start, and moved the light atom (H#1) by ±0.02 Å along three axes. The other force constants began as the perfect supercell's in r²SCAN, with guessed springs for new bonds. Those that a local mode needs were then calculated, by further moves along it, until at least 95% of it lay along calculated moves. That analysis is by our own code. To compare methods, the screened hybrid HSE06 and the GGAs PBEsol and RPBE were each set to relax the defect in that cell, and to move it there along the highest of those modes, up to three (only the highest of a degenerate set), allowing for a small change in their shape. All keep that one lattice. Each method's own would change its values. A stretch's anharmonic levels solve Schrödinger's equation on r²SCAN's curve along that mode alone. That leaves out its coupling to bends, rotation and the neighbours' own motion, which matters most for H between two atoms or in a strong hydrogen bond. There is no dispersion term, spin–orbit coupling, temperature or zero-point expansion of the lattice.", "lab_check": "For modes of H, r²SCAN passed a check against 43 measured lines, mostly stretches, in Si, Ge, III–V and II–VI compounds and oxides. Taking the anharmonic fundamental where one is given, it was 3.3% off on average and 12% at worst, and its changes between defects in one host were 15% off, with the right sign in all 61 that were over 3%. Ten of those stretches have only a harmonic value, which was 5% too high on average. With the same anharmonic shifts, HSE06 was about 4% off (mostly too high), PBEsol 6% (mostly too low) and RPBE 3%. Over both H and heavier atoms, 45 isotope shifts were 4.6% off. Most of the measured lines were read in abstracts, reviews and tables, and no mode in a gap of the host's bands was among them.", "known_error": "In 95 defects in oxides, nitrides and other crystals with wide gaps, a cell of about twice this size changed local modes by 0.5% on average and 2.6% at most, but for one that relaxed otherwise. A 2×2×2 k-mesh changed those of about 120 defects by 0.2% on average and 3% at most. Harder PAW files at 950 eV changed 115 defects' modes by 0.5% on average and 7% at most. Moving every atom changed three defects' by at most 0.2%. A mode near a band's edge can count as local in one cell and not in another, and one can be missed if it's weakly localised, above all in a gap, or if it lies mostly on a displaced neighbour. Under 1,000 cm⁻¹ HSE06's values, which come from its forces, are now and then rough. ", "definitions": "A local mode here lies outside the perfect crystal's phonon bands (over 1% above their top, or in a gap and 2.5% clear of them), and has at least 30% of its kinetic energy on the light atoms and their neighbours. The defect's other atoms may have modes of their own, which are given apart, and only where they were calculated and lie over 2% above the bands. The point group is that of the atoms within about 3 Å of the defect, to 0.05 Å. Modes that it makes degenerate are given as one, at their mean, since the cell's shape and its k-points can split them, and can lower the point group too. Wavenumbers are harmonic unless they're called anharmonic, and are for each element's commonest isotope. Whether a mode shows in infrared absorption or Raman scattering isn't calculated. A light atom's force constants and own wavenumbers are with every other atom held, along its three principal axes, and aren't lines of a spectrum. Its quartiles are those of the wavenumbers among which its kinetic energy along that axis is shared once all atoms move. Inside the host's bands these are rough, since they rest mostly on the perfect crystal's force constants, and are no sharp lines. A small v is a vacancy.", "structure_in_r²SCAN": {"shape": "One Cl lies 0.71 Å from a 3-fold site of S, with 1 H at 1.86 Å, 2 Mo at 2.54 Å and 6 S at 2.84 to 3.26 Å. One H lies between the sites, with 1 Mo at 1.62 Å and 1 Cl at 1.86 Å. Those two atoms are 1.86 Å apart.", "point_group": "Cs", "atoms_Å": {"H#1": "0.000 0.000 0.000", "Mo#2": "0.001 0.979 1.288", "Cl#3": "0.000 -1.616 -0.915", "Mo#4": "-1.584 -2.009 1.027"}, "largest_force_left_eV/Å": 0.003}, "electrons_in_r²SCAN": {"net_spin_μB": 0, "least_gap_within_one_spin_at_the_k_point_eV": 1.32, "energies_of_other_net_spins_above_it_unrelaxed_eV": {"2 μB": 1.25}}, "top_of_the_host's_phonon_bands_in_r²SCAN": "476 cm⁻¹, from the force constants of a perfect cell of 120 sites. Those lack the long-range field of the longest longitudinal optical waves, which may lie higher, or in a gap. Without that field a gap among the optical bands can also close, and a mode in it then isn't listed.", "local_modes": [{"r²SCAN_wavenumber_cm⁻¹": 2134, "degeneracy": 1, "lies": "348% above the host's phonon bands", "motion": "It mainly stretches Mo#2–H#1.", "shares_of_its_kinetic_energy": {"H#1": 0.99}, "moves_for_a_longest_of_1": {"H#1": "0.00 -0.67 -0.74"}, "changes_of_bonds_with_those_moves": {"H#1–Mo#2": 1.01, "H#1–Cl#3": -0.95}, "direction_of_H#1's_move": "42° from the c axis", "isotopes_in_r²SCAN": [{"change": "D in place of H at H#1", "wavenumber_cm⁻¹": 1516, "shift_cm⁻¹": -617.6, "ratio_of_H's_to_D's": 1.407}], "anharmonic_in_r²SCAN": {"fundamental_cm⁻¹": 2033, "change_from_the_harmonic_%": -4.7, "first_overtone_cm⁻¹": 3961, "fundamental_with_D_cm⁻¹": 1466, "ratio_of_H's_to_D's": 1.387, "change_in_Mo#2–H#1_in_Å_and_energy_in_eV": ["-0.319 1.415", "-0.160 0.275", "0.000 0.000", "0.160 0.167", "0.319 0.514", "0.479 0.904"]}, "by_method_cm⁻¹": {"r²SCAN": 2134, "HSE06": 2182, "PBEsol": 2037, "RPBE": 2082}, "methods'_range_as_%_of_their_mean": 6.9}, {"r²SCAN_wavenumber_cm⁻¹": 738, "degeneracy": 1, "lies": "55% above the host's phonon bands", "motion": "H#1 moves across its bonds to Mo#2 and Cl#3: a bend, or wag.", "shares_of_its_kinetic_energy": {"H#1": 0.95, "Mo#2": 0.02}, "moves_for_a_longest_of_1": {"H#1": "0.01 0.75 -0.66"}, "changes_of_bonds_with_those_moves": {"H#1–Cl#3": 0.35}, "direction_of_H#1's_move": "49° from the c axis", "isotopes_in_r²SCAN": [{"change": "D in place of H at H#1", "wavenumber_cm⁻¹": 539, "shift_cm⁻¹": -198.5, "ratio_of_H's_to_D's": 1.368}], "by_method_cm⁻¹": {"r²SCAN": 738, "HSE06": 755, "PBEsol": 712, "RPBE": 703}, "methods'_range_as_%_of_their_mean": 7.2}, {"r²SCAN_wavenumber_cm⁻¹": 647, "degeneracy": 1, "lies": "36% above the host's phonon bands", "motion": "H#1 moves across its bonds to Mo#2 and Cl#3: a bend, or wag.", "shares_of_its_kinetic_energy": {"H#1": 0.87, "Mo#2": 0.09}, "moves_for_a_longest_of_1": {"H#1": "-1.00 0.01 0.00"}, "direction_of_H#1's_move": "90° from the c axis", "isotopes_in_r²SCAN": [{"change": "D in place of H at H#1", "wavenumber_cm⁻¹": 497, "shift_cm⁻¹": -150.3, "ratio_of_H's_to_D's": 1.303}], "by_method_cm⁻¹": {"r²SCAN": 647, "HSE06": 672, "PBEsol": 595, "RPBE": 595}, "methods'_range_as_%_of_their_mean": 12.3}, {"r²SCAN_wavenumber_cm⁻¹": 268, "degeneracy": 1, "lies": "in the gap between the host's phonon bands, from 241 to 287 cm⁻¹", "motion": "It's mostly a motion of other atoms, with under a tenth of its kinetic energy on H#1.", "shares_of_its_kinetic_energy": {"Cl#3": 0.6, "Mo#4": 0.07, "Mo#2": 0.05}, "moves_for_a_longest_of_1": {"H#1": "-0.01 -0.55 0.49", "Mo#2": "0.01 0.17 0.03", "Cl#3": "0.11 -0.12 -0.99", "Mo#4": "-0.17 -0.07 0.10"}, "changes_of_bonds_with_those_moves": {"H#1–Cl#3": 0.35}, "isotopes_in_r²SCAN": [{"change": "³⁷Cl in place of ³⁵Cl at Cl#3", "wavenumber_cm⁻¹": 264, "shift_cm⁻¹": -4.3}]}, {"r²SCAN_wavenumber_cm⁻¹": 249, "degeneracy": 1, "lies": "in the gap between the host's phonon bands, from 241 to 287 cm⁻¹", "motion": "It's mostly a motion of other atoms, with under a tenth of its kinetic energy on H#1.", "shares_of_its_kinetic_energy": {"Cl#3": 0.62, "Mo#2": 0.07}, "moves_for_a_longest_of_1": {"H#1": "0.01 -0.31 0.40", "Mo#2": "-0.01 0.18 0.08", "Cl#3": "-0.04 -0.97 0.23", "Mo#4": "0.01 0.08 -0.03"}, "changes_of_bonds_with_those_moves": {"H#1–Cl#3": 0.66}, "isotopes_in_r²SCAN": [{"change": "³⁷Cl in place of ³⁵Cl at Cl#3", "no_value": "It then mixes with other modes, or no longer counts as local."}]}], "light_atoms_in_r²SCAN": [{"atom": "H#1", "neighbours_Å": {"Mo#2": 1.618, "Cl#3": 1.857}, "angle_between_them_°": 157, "principal_axes": [{"axis": "0.00 0.67 0.74", "force_constant_eV/Å²": 16.7, "own_wavenumber_cm⁻¹": 2124, "quartiles_cm⁻¹": [2130, 2130, 2130]}, {"axis": "0.01 0.74 -0.67", "force_constant_eV/Å²": 1.93, "own_wavenumber_cm⁻¹": 721, "quartiles_cm⁻¹": [740, 740, 740]}, {"axis": "1.00 -0.01 0.00", "force_constant_eV/Å²": 1.39, "own_wavenumber_cm⁻¹": 613, "quartiles_cm⁻¹": [650, 650, 650]}], "harmonic_zero_point_energy_saved_by_D_meV": 62}], "bonds_by_method_Å": {"H#1–Mo#2": {"r²SCAN": 1.618, "HSE06": 1.611, "PBEsol": 1.641, "RPBE": 1.63}}, "host_crystal": {"primitive_cell_Å": ["3.1690 0.0000 0.0000", "-1.5845 2.7444 0.0000", "0.0000 0.0000 12.3240"], "supercell_matrices": {"72 sites": [[2, 4, 0], [2, -2, 0], [-1, 0, -1]]}}, "run_times": ["r²SCAN relaxation, force constants and local modes, in VASP, in the small cell (73 atoms): 4,207 s on 16 vCPUs (AMD EPYC).", "HSE06 relaxation and displacements, in VASP, in the small cell (73 atoms): 3,897 s on 32 vCPUs (AMD EPYC).", "PBEsol relaxation and displacements, in VASP, in the small cell (73 atoms): 833 s on 16 vCPUs (AMD EPYC).", "RPBE relaxation and displacements, in VASP, in the small cell (73 atoms): 792 s on 16 vCPUs (AMD EPYC).", "r²SCAN single point at another spin, in VASP, in the small cell (73 atoms): 328 s on 16 vCPUs (AMD EPYC)."]}